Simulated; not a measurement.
{"formula": "EuMnO3", "space_group": "Pnma", "property": "relaxed structure and ground state", "method": {"name": "r²SCAN+U (U = 1.7 eV on Mn)", "program": "dft", "in_general": "The crystal is relaxed with density functional theory in a plane-wave PAW code, using r²SCAN+U, with spin. That is r²SCAN, a meta-GGA functional, with Dudarev's U of 1.4 eV on Ti, 1 eV on V, 1 eV on Cr, 1.7 eV on Mn, 2.5 eV on Fe, 2.3 eV on Co, 2.4 eV on Ni, 2.7 eV on Mo and 3 eV on W. DFT starts from a learned potential's guess (PET-MAD or PET-OMat) where that lies near the starting structure, and from the starting structure too where the guess goes far. A few collinear magnetic orders are tried wherever a moment survives, and the relaxation keeps the starting symmetry unless such an order, or an order of the orbitals, lowers it. All this is at 0 K, for perfectly ordered crystals, without zero-point energy, spin–orbit coupling or long-range dispersion forces. Each U acts on the metal's d orbitals, made orthogonal to its neighbours' orbitals. Shinagawa et al. fitted the values to oxides' enthalpies and cathodes' voltages (2026, arXiv:2611.35542), and we refitted V's and Fe's to measured enthalpies, since theirs act on other orbitals and are too strong on these. With a U the d electrons can settle in several states. So where a magnetic ion's electrons have a choice of orbitals, or a magnet has little or no gap, the DFT code searches for the lowest state within the cell. Where its orbitals have less symmetry than the crystal, the atoms are free to follow. Bonding puts some charge into orbitals that are formally empty, most often under 0.4 of an electron for each orbital and spin, but up to about 0.75 in those that point at the anions around trivalent or tetravalent Mn or Ni. So a d shell's printed occupations add up to more than its ion's count, by about 0.3 for a divalent ion in an oxide, 1 for a trivalent one, 2 for a tetravalent one, and 2 to 4.5 where it is formally empty.", "caveats": ["r²SCAN can make the volume of a compound of divalent Eu 5% too small. It also binds trivalent Eu too weakly, by about 0.6 eV for each Eu atom beyond its usual error, in our test against measurement.", "The reference energies of O₂, F₂, Cl₂ and each metal with a U, and most values of U, were fitted to measured formation enthalpies, which may have included this crystal's."]}, "notes": ["r²SCAN can make the volume of a compound of divalent Eu 5% too small. It also binds trivalent Eu too weakly, by about 0.6 eV for each Eu atom beyond its usual error, in our test against measurement."], "caution": "Some of these results are doubtful; see the notes after them.", "structure": {"cell": {"a": 5.463, "b": 7.689, "c": 5.417}, "sites": [["Eu", "4c", 0.037, 0.25, 0.4944], ["Mn", "4a", 0, 0, 0], ["O", "4c", 0.4858, 0.25, 0.5696], ["O", "8d", 0.2091, 0.5359, 0.71]], "relaxed_in": "r²SCAN+U (U = 1.7 eV on Mn)", "starting_structure": "a measured one from the Crystallography Open Database", "before_relaxation": {"space_group": "Pnma", "cell": {"a": 5.866, "b": 7.448, "c": 5.34}, "sites": [["Eu", "4c", 0.0759, 0.25, 0.4841], ["Mn", "4a", 0, 0, 0], ["O", "4c", 0.47, 0.25, 0.6], ["O", "8d", 0.1746, 0.5487, 0.7065]]}}, "values": {"volume_Å3_per_atom": 11.38, "density_g_per_cm3": 7.44, "formation_energy_eV_per_atom": -2.725, "band_gap_eV": 0.0, "magnetic_order": "ferromagnetic", "net_spin_moment_μB_per_formula_unit": 10.0, "largest_atomic_spin_moment_μB": 6.23}, "measured": ["Measured at an unlisted temperature: a = 5.866 Å, b = 7.448 Å and c = 5.340 Å (Mori et al., Materials Letters 54, 238, 2002; COD 1531803). The relaxed volume is 2.5% smaller. In the measured cell, the relaxed fractional coordinates put every atom within 0.24 Å of its measured place. One Eu atom's 8 nearest O in the measured crystal lie at a mean of 2.46 Å, and in the relaxed one the same atoms lie at a mean of 2.53 Å. Either the calculation or the measurement may be at fault, since published coordinates are often much less sure than the cell."], "notes_on_the_results": {"notes": ["Relaxed EuMnO₃: space group Pnma, 20 atoms in the primitive cell, 11.38 Å³ per atom, 7.44 g/cm³", "Neighbours: Eu has 10 O (8 at 2.38 to 2.66 and 2 at 3.04 to 3.07 Å) [2 more O at 3.26 Å]. Mn has 6 O (4 at 1.96 and 2 at 1.97 Å) [MnO₆ octahedron]. O1 has 2 Mn at 1.96 Å (157° apart) and 4 Eu (2 at 2.38 to 2.49 and 2 at 3.04 to 3.07 Å). O2 has 2 Mn at 1.96 and 1.97 Å (156° apart) and 3 Eu (1 at 2.40, 1 at 2.65 and 1 at 2.66 Å). The shortest Eu–Mn distance is 3.18 Å, Eu–Eu 3.80 Å and Mn–Mn 3.84 Å.", "DFT ends in this structure both from the starting structure and from a learned potential's guess.", "Formation energy: −2.725 eV per atom, from distorted bcc Eu (space group Cmme, antiferromagnetic in r²SCAN), Mn's fitted energy and O₂'s fitted energy.", "A moment of about 6 μB marks Eu as trivalent, or nearly so. The real trivalent ion has no moment in its ground state, since its orbital moment, which is left out here, cancels its spin. r²SCAN+U also puts its one empty majority-spin 4f level at or just above the Fermi level, which closes any real gap or makes it far too narrow.", "Magnetism: ferromagnetic, with a net moment of 10.00 μB per formula unit (μ₀M = 2.048 T). The pairs of Mn spins that O bridges at over 140° are Mn–O–Mn at 3.85 Å (156 to 157°). The moments within atomic spheres, whose radii are about 0.4 of each atom's shortest bond and so grow with it, are Eu 6.23, Mn 3.27, O1 −0.05, O2 −0.05 μB.", "This is the lowest state found from 18 collinear starts. On the structure relaxed from parallel spins, rougher runs with fewer k-points give the states these energies in meV per Eu or Mn atom, by the share of pairs that are opposed: parallel, 0; Eu opposed to Mn (none of Mn–Mn at 3.85 Å, none of Eu–Eu at 3.80 Å, none at 3.87 Å and all of Eu–Mn at 3.18 Å), +5.3; none of Mn–Mn at 3.85 Å, none of Eu–Eu at 3.80 Å, all at 3.87 Å and half of Eu–Mn at 3.18 Å, +5.9; all of Mn–Mn at 3.85 Å, all of Eu–Eu at 3.80 Å, all at 3.87 Å and half of Eu–Mn at 3.18 Å, +190. With each relaxed and with the full k-points, the best other state lies 5.5 meV per Eu or Mn atom higher. The list leaves out further states, from +46 up.", "Occupations of the d shells' natural orbitals, out of 1 for each spin, with U = 1.7 eV on Mn: Mn, majority 1.00, 0.99 × 2, 0.70, 0.67 and minority 0.22, 0.21, 0.09, 0.08 × 2.", "These electrons may settle in several states, and this is the lowest that a search found in this cell.", "Band gap (r²SCAN+U): none, as the valence and conduction bands overlap, by at least 0.13 eV. The density of states at the Fermi level, averaged over about 0.1 eV, is 0.91 per eV per atom. Its spin polarisation is 100%, in favour of the majority spin. It is a half-metal: the minority spin has a gap of 3.92 eV, with the Fermi level 1.98 eV above the gap's lower edge. But r²SCAN puts europium's filled 4f states too high, which often closes a gap, and makes what is said of the two spins unreliable. The electrons here nearly fill whole bands, so the real crystal may well be a semiconductor."], "on_the_method": {"caveats": ["A moment of about 6 μB marks Eu as trivalent, or nearly so. The real trivalent ion has no moment in its ground state, since its orbital moment, which is left out here, cancels its spin. r²SCAN+U also puts its one empty majority-spin 4f level at or just above the Fermi level, which closes any real gap or makes it far too narrow.", "The density of states at the Fermi level, averaged over about 0.1 eV, is 0.91 per eV per atom. Its spin polarisation is 100%, in favour of the majority spin. It is a half-metal: the minority spin has a gap of 3.92 eV, with the Fermi level 1.98 eV above the gap's lower edge. But r²SCAN puts europium's filled 4f states too high, which often closes a gap, and makes what is said of the two spins unreliable."]}}, "run_times": {"this_calculation": ["r²SCAN+U single point, 20 runs (20 atoms, spin-polarised): from 10 s (24 k-points, light settings) to 35 s (54 k-points) on 4 vCPUs (AMD EPYC), summing to 7.0 min.", "r²SCAN+U single point, 16 runs (spin-polarised): from 13 s (20 atoms, 72 k-points, light settings) to 2.2 min (20 atoms, 392 k-points) on 16 vCPUs, summing to 9.0 min.", "r²SCAN+U search for the lowest filling of the orbitals, 3 runs (20 atoms, 18 k-points, spin-polarised, light settings): 36 s to 3.0 min each on 4 vCPUs (AMD EPYC), summing to 5.7 min.", "r²SCAN+U relaxation, 7 runs (20 atoms, spin-polarised): from 16 s (72 k-points, 2 steps) to 1.9 min (200 k-points, 11 steps) on 16 vCPUs, summing to 5.4 min.", "r²SCAN+U single point with band energies, 2 runs (20 atoms, 392 k-points, spin-polarised): 26 s (bands at 4 k-points) and 70 s (bands at 172 k-points) on 16 vCPUs.", "Together these used 5.1 vCPU-hours."]}}